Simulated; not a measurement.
{"property": "hyperfine couplings of a paramagnetic defect, as ESR and ENDOR would see them", "host": "wurtzite AlN", "formula": "AlN", "defect": "Ga on a site of Al next to Li on a site of Al", "symbol": "Ga_Al–Li_Al", "charge": -1, "spin_S": "1/2", "method": "Every coupling is calculated by DFT, and not measured, in the plane-wave PAW program VASP 6.6.1 (a patched build), with the tensors as in Szász, Hornos, Marsman and Gali (Phys. Rev. B 88, 075202). Each is under its method's name: the screened hybrid HSE06; DD-PBE0, an unscreened hybrid with a share of 1/ε∞ = 0.236 of exact exchange (with ε∞ from r²SCAN in our DFT code); the meta-GGA r²SCAN; or the GGA PBEsol. With less exact exchange a trapped carrier tends to spread further. The cell has 160 sites, on r²SCAN's lattice from our DFT code, with the Γ point alone, a cutoff of 435 eV and the PAW files Al_GW, Ga_d_GW, Li_sv_GW and N. The starting structure and the spin came from an earlier search over sites, shapes and spins, in r²SCAN and HSE06 in our DFT code. HSE06 relaxed it at that spin, aiming at forces under 0.05 eV/Å. Each method was then made self-consistent at that one structure and spin, from HSE06's orbitals. To show the one k-point's error, which is probably smaller in the hybrids, PBEsol was also run on a 2×2×2 Monkhorst–Pack mesh. The contact term includes VASP's perturbative term for the core's polarisation at N, which VASP finds with a GGA's potential in every method. It leaves out the frozen core's polarisation at Al and Ga. The calculation is scalar-relativistic, with no spin–orbit coupling, and so has no g shift and no orbital term. It has no vibrations either. Nuclear spins, moments and abundances are from EasySpin's table, after Stone (IAEA INDC(NDS)-0658 and 0650).", "lab_check": "For nuclei other than transition-metal guests' own, the method passed its check against 73 measured couplings of 45 centres: HSE06's median error in a coupling's size was 7%, with 65 within 30%. DD-PBE0's was 7%, r²SCAN's 10% and PBEsol's 19%. HSE06's median error in 16 measured quadrupole couplings' sizes was 8%, and 58 of 71 centres had the point group of their source's model. Signs weren't checked, and many of the measured values were read from abstracts or from others' tables. Another 8 measured centres have no finished calculation.", "known_error": "In tests in HSE06 on a few centres, the largest coupling of the atom with the most spin changed by up to 7% in a cell twice as large (5 centres, in SiC, AlN, Si₃N₄ and HfO₂), by up to 3% with a higher cutoff and finer grids (9 centres), and by under 1% when relaxed further (10). In the first two of those tests, weaker couplings changed by up to 11% and 6%. All of those were at the Γ point. For five more centres in smaller cells of InGaZnO₄, In₂O₃ and ZnO, three of them at a mean-value point, the higher cutoff and finer grids changed none by over 4%. In narrower gaps the spin reaches further, and the errors are larger: for Se⁺ in Si, in PBEsol, 512 sites on a mesh changed the nearest Si's coupling by about 20%, and a weaker one by over a factor of two. Each PAW file was tested on a few small radicals or free ions, against all-electron X2C in PySCF in the same functional, with the coupling's operator by our own code. Each isotope below has VASP's error in a for the worst test with s-like spin, and for the worst with pure p or d spin, whose a comes from polarisation alone, where there was such a test. Those errors are percentages of the all-electron HSE06 value, and a positive one lies on the side away from zero. With p or d spin, much of r²SCAN's and PBEsol's difference from HSE06 in a is this error in the core's treatment, so b and the atoms' spins compare the functionals more fairly. The field gradients weren't tested in that way. Quadrupole couplings of B, Zn, Ga, Ge and In may be somewhat off. Searching 61 defects again, with three times the random moves, found a lower state at 7 of their 183 stable charges (4%).", "definitions": "Couplings are for H = S·A·I, with the state's whole spin S, and include the sign of the isotope's magnetic moment. The isotropic part a is the contact term. The axial part b is half of the dipolar principal value of largest size, so an axial tensor has a + 2b along its axis and a − b across it. At g = 2, 28.0 MHz splits a line by 1 mT. Vzz is the electric field gradient's principal value of largest size, and η is |Vxx − Vyy|/|Vzz|. In the methods other than HSE06, b and Vzz are from the principal values whose axes lie nearest to HSE06's. An atom's spin is the net spin, in electrons, of all the space that is nearer to it than to any other atom, so a vacancy's is shared among its neighbours. The parts by angular momentum are those within its PAW sphere, which misses much of a diffuse orbital and can take in some of a neighbour's. Places are in Å from the defect's middle. They and the axes are in the Cartesian frame of the primitive cell below. A small v is a vacancy.", "notes": ["The quadrupole coupling of Al may be somewhat too small, through its PAW file.", "The quadrupole coupling of Li may be somewhat too large. "], "structure_in_HSE06": {"in_words": "One Li lies on a 4-fold site of Al, with 4 N at 1.95 to 2.36 Å. One Ga lies on a 4-fold site of Al, with 4 N at 1.92 to 1.97 Å. Those two atoms are 3.28 Å apart.", "atoms_as_element_x_y_z_spin": ["Li 0.80 0.46 -1.35 0.02", "Ga -0.80 -0.46 1.35 -0.01", "N -2.35 0.49 0.77 0.00", "N -0.75 -2.29 0.77 0.00", "N 0.84 0.49 1.00 0.75", "N -0.86 -0.50 -1.73 0.02", "N 2.46 -0.50 -1.72 0.04", "N 0.80 2.38 -1.72 0.04", "N -0.75 -0.44 3.32 0.04"]}, "spin_on_all_atoms_by_element": {"HSE06": {"Al": 0.0, "Ga": -0.01, "Li": 0.02, "N": 0.99}, "DD-PBE0": {"Al": 0.0, "Ga": -0.01, "Li": 0.02, "N": 0.99}, "r²SCAN": {"Al": 0.0, "Ga": -0.01, "Li": 0.02, "N": 0.99}, "PBEsol": {"Al": 0.02, "Ga": 0.0, "Li": 0.02, "N": 0.96}, "PBEsol on the mesh": {"Al": 0.02, "Ga": 0.0, "Li": 0.02, "N": 0.96}}, "isotopes": {"⁶⁹Ga": {"I": "3/2", "γ/2π_MHz/T": 10.248, "Q_barn": 0.171, "natural_abundance_percent": 60.108, "tests_on_radicals": {"with s-like spin": {"all_electron_a_in_HSE06_MHz": 1783, "VASP's_error_percent": {"HSE06": -1, "r²SCAN": -3, "PBEsol": 0}}, "with pure p spin": {"all_electron_a_in_HSE06_MHz": -310, "VASP's_error_percent": {"HSE06": 22, "r²SCAN": 31, "PBEsol": 5}}, "VASP's_error_in_b_in_HSE06_percent": -2}}, "⁷Li": {"I": "3/2", "γ/2π_MHz/T": 16.548, "Q_barn": -0.04, "natural_abundance_percent": 92.41, "tests_on_radicals": {"with s-like spin": {"all_electron_a_in_HSE06_MHz": 385, "VASP's_error_percent": {"HSE06": -5, "r²SCAN": -7, "PBEsol": -4}}}}, "¹⁴N": {"I": "1", "γ/2π_MHz/T": 3.078, "Q_barn": 0.02044, "natural_abundance_percent": 99.632, "tests_on_radicals": {"with s-like spin": {"all_electron_a_in_HSE06_MHz": 127, "VASP's_error_percent": {"HSE06": 2, "r²SCAN": 13, "PBEsol": 5}}, "with pure p spin": {"all_electron_a_in_HSE06_MHz": 26.2, "VASP's_error_percent": {"HSE06": 6, "r²SCAN": 67, "PBEsol": 22}}, "VASP's_error_in_b_in_HSE06_percent": 3}}, "²⁷Al": {"I": "5/2", "γ/2π_MHz/T": 11.103, "Q_barn": 0.1466, "natural_abundance_percent": 100.0, "tests_on_radicals": {"with s-like spin": {"all_electron_a_in_HSE06_MHz": 640, "VASP's_error_percent": {"HSE06": -1, "r²SCAN": -5, "PBEsol": 0}}, "with pure p spin": {"all_electron_a_in_HSE06_MHz": -118, "VASP's_error_percent": {"HSE06": 4, "r²SCAN": 11, "PBEsol": -4}}, "VASP's_error_in_b_in_HSE06_percent": 0}}}, "about_the_shells": "No symmetry was imposed on the runs. The approximate point group has those of the crystal's operations that keep the nearby atoms within 0.07 Å (0.2 Å in a flexible network, if its bonds match), and the main spins and their couplings within 15%, in HSE06 or on a mesh if one was run. Spins and tensors are averaged over it, since the supercell and its k-point often have less symmetry than the defect. Where they split like nuclei by more than that, the group found is too low. A shell is the nuclei of one element that lie about as far from the defect's middle and whose principal values match within about 5% of the largest, by symmetry or by chance. Its values are their mean, and its place, neighbours and axis are those of one of them. Only the defect's own atoms, those with the most spin and the most strongly coupled are given, and none that lies nearly as close to the defect's image in the next cell. The values are for one frozen structure, whose spin can be gathered on fewer atoms than ESR finds. A real centre that hops or tunnels between like distortions shows their average, and one on another of the host's sites may differ.", "approximate_point_group": "Cs", "shells": [{"nucleus": "⁶⁹Ga", "count": 1, "role": "the defect's own", "place_Å": "-0.80 -0.46 1.35", "from_the_nearest_atom_with_the_most_spin_Å": 1.93, "neighbours": "4 N at 1.92 to 1.97 Å", "spin_on_each_atom": {"HSE06": -0.006, "DD-PBE0": -0.006, "r²SCAN": -0.007, "PBEsol": -0.002, "PBEsol on the mesh": -0.002}, "spin_in_its_sphere_in_HSE06": {"s": -0.005, "p": -0.011, "d": 0.008}, "isotropic_a_MHz": {"HSE06": -91.0, "DD-PBE0": -89.9, "r²SCAN": -88.7, "PBEsol": -68.1, "PBEsol on the mesh": -68.9}, "axial_b_MHz": {"HSE06": -0.51, "DD-PBE0": -0.55, "r²SCAN": -0.47, "PBEsol": -1.32, "PBEsol on the mesh": -1.29}, "principal_values_in_HSE06_MHz": [-92.0, -90.8, -90.2], "axis_of_b_in_HSE06": "-0.50 0.87 0.00", "quadrupole_coupling_eQVzz/h_MHz": {"HSE06": 17.6, "DD-PBE0": 17.7, "r²SCAN": 17.4, "PBEsol": 17.0, "PBEsol on the mesh": 16.8}, "η_in_HSE06": 0.35}, {"nucleus": "⁷Li", "count": 1, "role": "the defect's own", "place_Å": "0.80 0.46 -1.35", "from_the_nearest_atom_with_the_most_spin_Å": 2.36, "neighbours": "4 N at 1.95 to 2.36 Å", "spin_on_each_atom": {"HSE06": 0.018, "DD-PBE0": 0.018, "r²SCAN": 0.016, "PBEsol": 0.019, "PBEsol on the mesh": 0.02}, "spin_in_its_sphere_in_HSE06": {"s": -0.001, "p": 0.001}, "isotropic_a_MHz": {"HSE06": -7.21, "DD-PBE0": -7.17, "PBEsol": 0.96, "PBEsol on the mesh": 1.38}, "axial_b_MHz": {"HSE06": 2.62, "DD-PBE0": 2.6, "r²SCAN": 2.27, "PBEsol": 1.7, "PBEsol on the mesh": 1.71}, "principal_values_in_HSE06_MHz": [-9.92, -9.74, -1.97], "axis_of_b_in_HSE06": "0.01 0.01 1.00", "quadrupole_coupling_eQVzz/h_MHz": {"HSE06": -0.41, "DD-PBE0": -0.41, "r²SCAN": -0.4, "PBEsol": -0.35, "PBEsol on the mesh": -0.35}, "η_in_HSE06": 0.01}, {"nucleus": "¹⁴N", "count": 1, "role": "the one with the most spin in HSE06", "place_Å": "0.84 0.49 1.00", "neighbours": "2 Al at 1.88 Å, 1 Ga at 1.93 Å and 1 Li at 2.36 Å", "spin_on_each_atom": {"HSE06": 0.75, "DD-PBE0": 0.746, "r²SCAN": 0.686, "PBEsol": 0.552, "PBEsol on the mesh": 0.556}, "spin_in_its_sphere_in_HSE06": {"s": 0.018, "p": 0.494}, "isotropic_a_MHz": {"HSE06": 24.8, "DD-PBE0": 24.1, "r²SCAN": 44.2, "PBEsol": 15.7, "PBEsol on the mesh": 16.2}, "core's_part_of_a_in_HSE06_MHz": -35.0, "axial_b_MHz": {"HSE06": 35.2, "DD-PBE0": 35.1, "r²SCAN": 32.9, "PBEsol": 25.7, "PBEsol on the mesh": 26.0}, "principal_values_in_HSE06_MHz": [95.1, -10.7, -10.2], "axis_of_b_in_HSE06": "0.00 0.00 1.00", "quadrupole_coupling_eQVzz/h_MHz": {"HSE06": 5.04, "DD-PBE0": 5.03, "r²SCAN": 4.51, "PBEsol": 3.41, "PBEsol on the mesh": 3.42}, "η_in_HSE06": 0.26}, {"nucleus": "²⁷Al", "count": 2, "place_Å": "2.42 -0.47 1.36", "from_the_nearest_atom_with_the_most_spin_Å": 1.88, "neighbours": "4 N at 1.87 to 1.91 Å", "spin_on_each_atom": {"HSE06": -0.002, "DD-PBE0": -0.002, "r²SCAN": -0.004, "PBEsol": 0.0, "PBEsol on the mesh": 0.0}, "spin_in_its_sphere_in_HSE06": {"s": -0.003, "p": -0.005, "d": 0.004}, "isotropic_a_MHz": {"HSE06": -27.3, "DD-PBE0": -27.1, "r²SCAN": -26.2, "PBEsol": -19.7, "PBEsol on the mesh": -19.7}, "axial_b_MHz": {"HSE06": 1.07, "DD-PBE0": 1.07, "r²SCAN": 0.78, "PBEsol": 0.78, "PBEsol on the mesh": 0.82}, "principal_values_in_HSE06_MHz": [-28.8, -28.0, -25.2], "axis_of_b_in_HSE06": "0.84 -0.54 0.01", "quadrupole_coupling_eQVzz/h_MHz": {"HSE06": 5.42, "DD-PBE0": 5.43, "r²SCAN": 5.23, "PBEsol": 5.22, "PBEsol on the mesh": 5.2}, "η_in_HSE06": 0.4}, {"nucleus": "¹⁴N", "count": 2, "place_Å": "2.36 -0.44 3.27", "from_the_nearest_atom_with_the_most_spin_Å": 2.88, "neighbours": "4 Al at 1.89 to 1.91 Å", "spin_on_each_atom": {"HSE06": 0.042, "DD-PBE0": 0.042, "r²SCAN": 0.045, "PBEsol": 0.047, "PBEsol on the mesh": 0.046}, "spin_in_its_sphere_in_HSE06": {"s": 0.002, "p": 0.031}, "isotropic_a_MHz": {"HSE06": 3.88, "DD-PBE0": 3.8, "r²SCAN": 4.6, "PBEsol": 2.68, "PBEsol on the mesh": 2.62}, "core's_part_of_a_in_HSE06_MHz": -2.26, "axial_b_MHz": {"HSE06": 2.44, "DD-PBE0": 2.45, "r²SCAN": 2.58, "PBEsol": 2.52, "PBEsol on the mesh": 2.46}, "principal_values_in_HSE06_MHz": [8.76, 1.46, 1.42], "axis_of_b_in_HSE06": "0.52 -0.30 0.80", "quadrupole_coupling_eQVzz/h_MHz": {"HSE06": 0.18, "DD-PBE0": 0.18, "r²SCAN": 0.18, "PBEsol": 0.2, "PBEsol on the mesh": 0.15}, "η_in_HSE06": 0.62}, {"nucleus": "¹⁴N", "count": 1, "place_Å": "-0.75 -0.44 3.32", "from_the_nearest_atom_with_the_most_spin_Å": 2.97, "neighbours": "3 Al at 1.88 to 1.89 Å and 1 Ga at 1.97 Å", "spin_on_each_atom": {"HSE06": 0.043, "DD-PBE0": 0.043, "r²SCAN": 0.047, "PBEsol": 0.049, "PBEsol on the mesh": 0.049}, "spin_in_its_sphere_in_HSE06": {"s": 0.002, "p": 0.032}, "isotropic_a_MHz": {"HSE06": 3.46, "DD-PBE0": 3.38, "r²SCAN": 4.25, "PBEsol": 2.5, "PBEsol on the mesh": 2.37}, "core's_part_of_a_in_HSE06_MHz": -2.33, "axial_b_MHz": {"HSE06": 2.48, "DD-PBE0": 2.49, "r²SCAN": 2.64, "PBEsol": 2.6, "PBEsol on the mesh": 2.57}, "principal_values_in_HSE06_MHz": [8.41, 1.01, 0.95], "axis_of_b_in_HSE06": "-0.37 -0.22 0.90", "quadrupole_coupling_eQVzz/h_MHz": {"HSE06": 1.1, "DD-PBE0": 1.11, "r²SCAN": 1.14, "PBEsol": 1.17, "PBEsol on the mesh": 1.13}, "η_in_HSE06": 0.03}, {"nucleus": "¹⁴N", "count": 2, "place_Å": "2.46 -0.50 -1.72", "from_the_nearest_atom_with_the_most_spin_Å": 3.31, "neighbours": "3 Al at 1.82 to 1.85 Å and 1 Li at 1.95 Å", "spin_on_each_atom": {"HSE06": 0.035, "DD-PBE0": 0.036, "r²SCAN": 0.05, "PBEsol": 0.069, "PBEsol on the mesh": 0.069}, "spin_in_its_sphere_in_HSE06": {"s": 0.002, "p": 0.025}, "isotropic_a_MHz": {"HSE06": 2.92, "DD-PBE0": 2.92, "r²SCAN": 4.38, "PBEsol": 2.83, "PBEsol on the mesh": 2.85}, "core's_part_of_a_in_HSE06_MHz": -1.79, "axial_b_MHz": {"HSE06": 1.93, "DD-PBE0": 1.96, "r²SCAN": 2.64, "PBEsol": 3.35, "PBEsol on the mesh": 3.36}, "principal_values_in_HSE06_MHz": [6.78, 0.98, 0.98], "axis_of_b_in_HSE06": "-0.59 0.34 0.73", "quadrupole_coupling_eQVzz/h_MHz": {"HSE06": -0.57, "DD-PBE0": -0.57, "r²SCAN": -0.51, "PBEsol": -0.43, "PBEsol on the mesh": -0.41}, "η_in_HSE06": 0.97}, {"nucleus": "¹⁴N", "count": 1, "place_Å": "-0.86 -0.50 -1.73", "from_the_nearest_atom_with_the_most_spin_Å": 3.36, "neighbours": "3 Al at 1.82 to 1.84 Å and 1 Li at 1.95 Å", "spin_on_each_atom": {"HSE06": 0.021, "DD-PBE0": 0.022, "r²SCAN": 0.031, "PBEsol": 0.043, "PBEsol on the mesh": 0.045}, "spin_in_its_sphere_in_HSE06": {"s": 0.001, "p": 0.016}, "isotropic_a_MHz": {"HSE06": 1.59, "DD-PBE0": 1.57, "r²SCAN": 2.39, "PBEsol": 1.44, "PBEsol on the mesh": 1.45}, "core's_part_of_a_in_HSE06_MHz": -1.1, "axial_b_MHz": {"HSE06": 1.23, "DD-PBE0": 1.24, "r²SCAN": 1.66, "PBEsol": 2.1, "PBEsol on the mesh": 2.21}, "principal_values_in_HSE06_MHz": [4.05, 0.36, 0.35], "axis_of_b_in_HSE06": "0.58 0.33 0.74", "quadrupole_coupling_eQVzz/h_MHz": {"HSE06": -0.62, "DD-PBE0": -0.62, "r²SCAN": -0.57, "PBEsol": -0.5, "PBEsol on the mesh": -0.44}, "η_in_HSE06": 0.6}], "agreement_between_methods": {"about": "Each is against HSE06. The overlap is 1 − Σ|s − s′|/Σ(|s| + |s′|) over all atoms, and is 1 where their spins are the same. The counts and the mean are over the shells above that have a principal value of 5 MHz or more in HSE06, and the mean is of the changes' sizes, in the principal value whose axis lies nearest to that of HSE06's largest. DD-PBE0 has nearly HSE06's share of exact exchange in this host, so their agreement is little test.", "DD-PBE0": {"overlap_of_the_atoms'_spins": 1.0, "shells_with_the_same_sign_of_a": "7 of 7", "same_strongest_shell": true, "mean_change_in_the_largest_principal_value_percent": 1}, "r²SCAN": {"overlap_of_the_atoms'_spins": 0.93, "shells_with_the_same_sign_of_a": "6 of 6", "same_strongest_shell": true, "mean_change_in_the_largest_principal_value_percent": 15}, "PBEsol": {"overlap_of_the_atoms'_spins": 0.81, "shells_with_the_same_sign_of_a": "6 of 7", "same_strongest_shell": false, "mean_change_in_the_largest_principal_value_percent": 33}}, "host_crystal": {"space_group": "P6_3mc", "primitive_cell_Å": ["3.1071 0.0000 0.0000", "-1.5536 2.6908 0.0000", "0.0000 0.0000 4.9789"], "supercell_matrix": [[-4, 0, 0], [1, -2, 2], [2, 5, 0]], "nearest_image_Å": 12.4}, "run_times": ["a rough start in PBEsol or PBEsol+U, an HSE06 relaxation, and the couplings in HSE06 and then in the three other methods, and in PBEsol on a mesh, in VASP (160 atoms): 2,713 s on 16 vCPUs (AMD EPYC)."]}